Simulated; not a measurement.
{"step": "CH3CHC(O)CHCHC* + O* → CH2CHC(O)CHCHC* + OH*", "face": "Rh(211)", "about": "Part of a network of reactions for the thermal atomic layer deposition of Rh on itself. The slab was cut from the crystal at rev-vdW-DF2's lattice (a = 3.811 Å), and is 8.4 Å thick, with its lowest 50% of atoms held. It has (111) terraces three atoms wide, between (100) steps. In rev-vdW-DF2's tests of this slab with Cl, CO and an adatom, a finer k-mesh than the energies' moved an energy of adsorption by up to 0.02 eV (1.3%), a wider cell (where the site was the same) by 0.006 eV (0.4%), and more held layers by 0.03 eV (1.7%), where the percentages are of those energies' mean size. The clean slab has no moment in rev-vdW-DF2, but r²SCAN+rVV10 has a magnetic state that is 2 meV an atom lower, which isn't used.", "method": "Plane-wave PAW DFT in our DFT code. rev-vdW-DF2 made the structures and vibrations, from starts that learned potentials proposed, and r²SCAN+rVV10, optB88-vdW and RPBE are single points on those structures. optB88-vdW is close kin to rev-vdW-DF2, so their agreement shows little, and RPBE has no dispersion, so it binds large fragments too weakly. A star marks what is adsorbed. Each fragment is alone in its cell on a clean face, where a film that grows is crowded and rough. Energies are electronic, with no zero-point energy unless they say so. The slab is Rh72, with its lowest 36 atoms held, in a cell of 1.07 nm² by 25 Å, with a dipole correction. Its k-mesh is 2×2 shifted for structures and 3×3 for energies, which are extrapolated from a Gaussian smearing of 0.2 eV. Each energy had a search for lower electronic states. rev-vdW-DF2's also tested for a magnet, and the other methods have spin only where it found one. Wavenumbers are with the slab held still, so by the reduced mass the stretch of a bond to one of its atoms is too low, by up to about half where that atom is much the lighter. Reactants and products are each at their lowest found, and apart, from runs that aren't among those timed here. Atoms count as bonded within 1.22 times the sum of their covalent radii plus 0.1 Å, and hollows of different stacking aren't told apart.", "search": "The learned potential PET-MAD began 18 scans and 40 guesses with the bonds half made, and refined the lowest, which it also tried at 24 other places. Another learned potential climbed from 32 copies of the lowest tops. DFT tried 3 of the lowest paths, and a lower one may exist. Moves between sites and conformers are taken to be faster than the step. One calculator jumped between all these structures, which is the likely cause of any warning on its trajectory's energy.", "known_errors": ["Against 15 barriers of small molecules on Ru, Rh, Ir and NiAl, derived from measurements (three are those of functionals that match molecular beams, one of them RPBE), the mean absolute error was 0.41 eV (46% of the mean size) in rev-vdW-DF2, 0.50 (55%) in r²SCAN+rVV10, 0.35 (39%) in optB88-vdW and 0.16 (18%) in RPBE. On average rev-vdW-DF2 put the 7 from the gas 0.56 eV (77%) too low, the 5 splittings on the surface 0.29 eV (31%) too low and the 3 recombinations 0.28 eV (22%) too high. In rev-vdW-DF2, 29 differences between them of over 0.2 eV (0.87 on average) were 58% off, and 86% had the right sign. So rev-vdW-DF2 missed our pass mark (0.2 eV and 25%, with differences under 50% off and 85% right in sign). RPBE met it. Trends between faces are barely tested. No measured case had a halogen, a precursor or a large ligand, or was on Mo or a silicide.", "A random 162 steps were searched again on PET-MAD alone, about three times as hard and from another seed. In rev-vdW-DF2 its top was over 0.1 eV lower (about 14% of a typical barrier) in 24, and that much higher in 11. Only 10 of the lower ones were converged saddles that lead to the products, and those were at most 0.5 eV lower.", "As a test of the program alone, VASP made r²SCAN+rVV10 single points on the same structures for 1099 steps of smaller fragments without spin. Its barriers differed from our DFT code's by a mean 0.004 eV (0.6% of their mean size), and by at most 0.03."], "outcome": "The top is a saddle that was converged on DFT's forces, with a negative curvature along its mode. DFT relaxations from its two sides gave the structures before and after it. Those could stop at 0.05 eV/Å, so either may be a shelf and no true minimum.", "top_above_the_reactants_eV": {"rev-vdW-DF2": 1.24, "r²SCAN+rVV10": 1.25, "optB88-vdW": 1.26, "RPBE": 1.5, "range": "0.26 eV, 20% of their mean size (0.02 eV without RPBE)"}, "reaction_energy_eV": {"rev-vdW-DF2": -0.5, "r²SCAN+rVV10": -0.61, "optB88-vdW": -0.52, "RPBE": -0.27, "range": "0.34 eV, 72% of their mean size (0.11 eV without RPBE)", "signs": "agree"}, "rates": {"about": "By transition-state theory, at kT/h over the highest in free energy of the top and the two sides, with no tunnelling, diffusion or count of equivalent paths. Where two fragments meet, a constant is per site, and is to be multiplied by both coverages. The adsorbate's atoms vibrate harmonically on a rigid slab, with imaginary modes and those under 50 cm⁻¹ raised to that, which understates the entropy of what is loosely bound.", "°C": [200, 300, 400], "forward": {"rev-vdW-DF2_zero_point_change_to_the_top_eV": -0.13, "rev-vdW-DF2_prefactor_over_the_top_at_300_°C_per_s": "1.2e+12", "log10_rate_constant_per_s": {"rev-vdW-DF2": [0.3, 2.4, 3.8], "r²SCAN+rVV10": [0.1, 2.2, 3.7], "optB88-vdW": [0.1, 2.2, 3.7], "RPBE": [-2.5, 0.0, 1.8], "range": [2.8, 2.4, 2.0], "range_without_RPBE": [0.2, 0.2, 0.1]}}, "backward": {"rev-vdW-DF2_zero_point_change_to_the_top_eV": -0.14, "rev-vdW-DF2_prefactor_over_the_top_at_300_°C_per_s": "4.2e+12", "log10_rate_constant_per_s": {"rev-vdW-DF2": [-4.4, -1.4, 0.7], "r²SCAN+rVV10": [-5.7, -2.4, -0.2], "optB88-vdW": [-4.8, -1.7, 0.4], "RPBE": [-4.7, -1.7, 0.5], "range": [1.3, 1.0, 0.9], "range_without_RPBE": [1.3, 1.0, 0.9]}}}, "in_rev-vdW-DF2": {"apart": {"CH3CHC(O)CHCHC*": "C to 4 Rh; C to 1 Rh (×4); O to 1 Rh", "O*": "O to 2 Rh", "CH2CHC(O)CHCHC*": "C to 3 Rh; C to 1 Rh (×5); O to 1 Rh", "OH*": "O to 2 Rh"}, "along_the_path": {"before": {"eV_against_the_top_on_the_structures_mesh": -0.84, "parting_C10–H11_Å": 1.13, "forming_H11–O14_Å": 2.97, "bonded": "C to 3 Rh; C to 1 Rh (×3); O to 1 Rh; O to 3 Rh"}, "top": {"eV_against_the_top_on_the_structures_mesh": 0.0, "parting_C10–H11_Å": 1.39, "forming_H11–O14_Å": 1.43, "bonded": "C to 3 Rh; C to 1 Rh (×4); O to 1 Rh; H to 1 Rh; O to 2 Rh"}, "after": {"eV_against_the_top_on_the_structures_mesh": -0.92, "parting_C10–H11_Å": 2.26, "forming_H11–O14_Å": 0.98, "bonded": "C to 3 Rh; C to 1 Rh (×4); O to 1 Rh; O to 2 Rh"}}, "at_the_top": {"bonds_to_the_slab_Å": {"C1–Rh(s)": [1.99, 2.0, 2.01], "C2–Rh(s)": [2.34], "C4–Rh(s)": [2.12], "O7–Rh(s)": [2.17], "C8–Rh(s)": [2.12], "C10–Rh(s)": [2.26], "H11–Rh(s)": [1.98], "O14–Rh(s)": [2.01, 2.02]}, "own_bonds_Å": {"C1–C2": 1.44, "C2–C4": 1.45, "C4–C6": 1.48, "C6–O7": 1.28, "C6–C8": 1.46, "C8–C10": 1.46, "C10–H11": 1.39}, "bader_charge_e": -1.3, "bader_charges_e": {"C1": -0.29, "C2": -0.09, "C4": -0.1, "C6": 0.81, "O7": -1.09, "C8": -0.1, "C10": -0.18, "O14": -0.82}, "work_function_eV": {"clean": 5.15, "with_it": 4.59}, "d_band_centre_of_the_bonded_atoms_when_clean_eV": -1.77, "largest_move_of_a_slab_atom_Å": 0.19, "wavenumbers_cm-1": "1397i 109 117 183 221 240 277 290 324 377 381 412 438 468 491 522 539 596 621 646 736 803 841 858 904 949 1048 1105 1123 1171 1184 1294 1313 1324 1341 1396 1423 2937 2969 3018 3037 3075", "structure_Å": "C1 0.00 0.00 0.04; C2 -0.42 -0.71 1.22; H3 -1.22 -0.27 1.85; C4 0.33 -1.82 1.77; H5 -0.07 -2.28 2.68; C6 1.79 -1.99 1.57; O7 2.54 -1.00 1.29; C8 2.38 -3.31 1.77; H9 3.47 -3.30 1.77; C10 1.71 -4.48 2.34; H11 1.74 -5.64 1.57; H12 0.70 -4.36 2.74; H13 2.35 -5.05 3.03; O14 2.14 -6.94 1.15; Rh(s) -1.26 0.67 -1.34; Rh(s) 0.86 -1.06 -1.42; Rh(s) 1.21 1.47 -0.59; Rh(s) -0.57 -2.75 0.10; Rh(s) 3.29 -0.26 -0.61; Rh(s) 1.59 -4.34 0.09; Rh(s) 1.17 -6.94 -0.60; Rh(s) 3.63 -6.21 0.00"}}, "run_times": ["a search for a fragment's poses with the learned potential PET-MAD (85 atoms): 616 s on 16 vCPUs (AMD EPYC).", "a search for a step's saddles with the learned potential PET-MAD (86 atoms): 1,014 s on 16 vCPUs (AMD EPYC).", "rev-vdW-DF2 search for a saddle and its ends in our DFT code, with the learned potential PET-MAD choosing the steps (86 atoms): 768 s on 16 vCPUs (AMD EPYC).", "rev-vdW-DF2 relaxation of a slab in our DFT code (72 atoms): 34 s on 16 vCPUs (AMD EPYC).", "rev-vdW-DF2 single point on a slab in our DFT code, with a search for lower electronic states, 3 runs (72 to 86 atoms): 25 to 408 s each on 16 vCPUs (AMD EPYC).", "r²SCAN+rVV10 single point on a slab in our DFT code, with a search for lower electronic states, 2 runs (72 to 86 atoms): 122 to 201 s each on 16 vCPUs (AMD EPYC).", "optB88-vdW single point on a slab in our DFT code, with a search for lower electronic states, 2 runs (72 to 86 atoms): 38 to 200 s each on 16 vCPUs (AMD EPYC, Intel Xeon).", "RPBE single point on a slab in our DFT code, with a search for lower electronic states, 2 runs (72 to 86 atoms): 29 to 176 s each on 16 vCPUs (AMD EPYC, Intel Xeon).", "searches for saddles and their ends with a learned potential, and not DFT (86 atoms): 7 s on one shared H100.", "rev-vdW-DF2 force constants of an adsorbate by finite differences in our DFT code, 3 runs (86 atoms): 509 to 807 s each on 16 vCPUs (AMD EPYC, Intel Xeon)."]}